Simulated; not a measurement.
{"formula": "Rb2Nd2US6", "space_group": "C2/m", "property": "effective masses", "method": {"name": "r²SCAN+rVV10 without spin–orbit coupling or phonons, as the bare bands' conductivity masses, averaged over each edge's carriers at 300 K", "program": "Our DFT code and BoltzTraP2 26.3.1 (and our DFT code for the ground state's spin–orbit coupling)"}, "notes": ["A carrier's mass is the harmonic mean over directions.", "The distance to the next band is the least at one k-point, among the states within 0.1 eV of the edge.", "The masses are averaged over magnetic domains.", "Real 4f levels, which are left out, can lie within the gap, and then take the place of a band edge.", "The moments are held in their order, which a real crystal may have lost at 300 K. Another order, even of nearly the same energy, can halve or double a heavy mass.", "Values are capped at 50 mₑ. A heavier mass is only rough, and the interpolation's noise can make it far too light.", "In reality an actinide's 5f bands are much changed by spin–orbit coupling and by correlation, which are left out, so the figures for any edge that is made of them are only a rough guide.", "The remaining notes are on the crystal's structure and ground state.", "Nd is calculated as trivalent, with its 4f electrons held in the core, so their moment and levels are left out. Its PAW file is pslibrary's, regenerated with an added f projector that was set by agreement with VASP.", "A partly filled 5f shell has several states in r²SCAN, and a calculation can end in one that is up to 0.1 eV per atom above the lowest, with another gap and another ranking of the magnetic orders.", "The ground state's moments on uranium are the spins alone, without the orbital moments that spin–orbit coupling brings. The real moments on uranium, and their order, may be quite different, or they may vanish.", "r²SCAN puts the filled 5f levels of uranium too high and the empty ones too low, so the real gap may be much wider than r²SCAN's.", "r²SCAN+rVV10 can choose the wrong magnetic order, or give one to a crystal that really has none."], "caution": "Some of these results are doubtful; see the notes after them.", "structure": {"cell": {"a": 7.159, "b": 12.366, "c": 8.093, "beta": 107.48}, "sites": [["Rb", "4g", 0, 0.1699, 0], ["Nd", "4h", 0, 0.3338, 0.5], ["U", "2c", 0, 0, 0.5], ["S", "4i", 0.2524, 0, 0.3084], ["S", "8j", 0.2247, 0.1618, 0.6922]], "relaxed_in": "r²SCAN+rVV10", "starting_structure": "a calculated one from the Alexandria database"}, "values": {"electron_mass_mₑ": 3.6, "electron_masses_by_direction_mₑ": {"along a": 2.1, "along b": 3.0, "normal to the ab plane": "over 50"}, "electron_density_of_states_mass_mₑ": 4.6, "effective_density_of_conduction_states_at_300_K_per_cm3": 2.5e+20, "distance_to_the_next_conduction_band_of_its_spin_eV": 0.23, "hole_mass_mₑ": 20, "hole_masses_by_direction_mₑ": {"along b": 9.6, "along a": 24, "normal to the ab plane": "over 50"}, "hole_density_of_states_mass_mₑ": 9.8, "effective_density_of_valence_states_at_300_K_per_cm3": 7.7e+20, "distance_to_the_next_valence_band_of_its_spin_eV": 0.05}, "ground_state": {"method": "r²SCAN+rVV10", "program": "Our DFT code, and our DFT code for spin–orbit coupling", "energy_above_hull_meV_per_atom": 26, "magnetic_order_without_4f_moments": "antiferromagnetic"}, "notes_on_the_results": {"notes": ["Electrons: 2.06 mₑ along a, 2.97 along b and 130 normal to the ab plane, with a harmonic mean of 3.62. Their density-of-states mass, with all bands and valleys, is 4.60 mₑ. At the edge's own wavevector, the next band of its spin lies 0.34 eV higher. Among the states within 0.1 eV of the edge, that vertical distance falls to about 0.23 eV.", "Holes: 9.60 mₑ along b, 23.6 along a and 230 normal to the ab plane, with a harmonic mean of 19.9. Their density-of-states mass, with all bands and valleys, is 9.83 mₑ. At the edge's own wavevector, the next band of its spin lies 0.09 eV lower. Among the states within 0.1 eV of the edge, that vertical distance falls to about 0.05 eV.", "The gap of these bands, 0.84 eV, is well under HSE06's, 2.66, so their edges may be other states than the real ones, or have other shapes.", "The magnetic cell is twice as large as the crystal's primitive cell. That folds the bands, so the next band can be the same one, brought from another wavevector.", "The remaining notes are on the crystal's structure and ground state.", "In its magnetic order, a distortion strains the crystal by up to 0.2%, which is averaged out in the structure that is given.", "The earlier builds can't add it with PAW files that hold 4f electrons in the core. The runs started from the ground state's moments, but not from its filling of the f orbitals, and may have ended in another. The two runs' gaps are 0.82 eV with the coupling and 0.91 eV without it, and the gap that is given adds that change to the ground state's own. The run with the coupling was started afresh, and also from the state without it. The starts ended within 0.1 meV per atom of each other, and the first is given. The spins' common axis was held where it started, and another may be lower in energy."], "on_the_method": {"known_error": "We have no test on magnets or on bands as narrow as its electrons' and holes', whose masses depend strongly on the functional, and whose real carriers often hop as small polarons."}}, "run_times": {"this_property": ["Our DFT code, r²SCAN+rVV10 single point with band energies, 5 runs (22 atoms, 72 k-points, spin-polarised): from 65 s (bands at 46 k-points) to 3.3 min (bands at 320 k-points) on 16 vCPUs (Intel Xeon), summing to 12 min.", "BoltzTraP2, band interpolation and Boltzmann transport (22 atoms, 10 bands, 389 irreducible k-points): 5 s on 4 vCPUs (AMD EPYC).", "Together these used 3.1 vCPU-hours."]}}